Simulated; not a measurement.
{"material": "amorphous InGaZnO₄", "defect": "Re in place of In", "method": "These results are calculated by density functional theory, in the hybrid HSE06 unless a key names another functional. The film is modelled by 6 periodic cells, with no surface, which were chosen from 8 for a low energy and a wide gap. First the learned potential PET-MAD-S 1.6 quenched them from the melt at about 60 K/ps, with springs to keep hot anions from pairing. r²SCAN then aged each by keeping whichever of over 100 local disturbances lowered it, and r²SCAN+rVV10 relaxed it to zero stress. Plain r²SCAN then relaxed its atoms once more. Each site is a random In atom of a cell. The film only relaxes about the defect, and isn't melted or annealed with it, so an impurity that was there during growth may be bonded otherwise. Our plane-wave PAW DFT code relaxed each charge at fixed volume and spin, first in r²SCAN (500 eV) from distorted starts and from the neighbouring charges' structures, and then in HSE06 (450 eV) from the best of those, at the k-point (¼, ¼, ¼), with Γ too for the band edges. Spin–orbit coupling and zero-point motion are left out. Charged cells have Kumagai and Oba's correction, and vertical levels that of Gake et al., both in our own code, with the film's dielectric constants from perturbation theory in r²SCAN, at Γ in one to three of its cells.", "known_error": "In our tests, mostly on vacancies, H and main-group guests in oxides and nitrides, a site's thermodynamic level in HSE06 moved by 0.05 eV in VASP at the same structures (root mean square), by 0.2 in a cell four times as large, and by 0.2 with 60% more starts, which moved a mean of six sites by 0.1. Most hardly moved, and a few by 1 eV or more. Those starts moved HSE06's vertical levels by 0.4 eV, and formation energies in both HSE06 and r²SCAN by 0.2, apart from two sites in Si₃N₄. Where we compared them, HSE06's gaps of such cells lay from about 1.5 eV under measured ones (SiO₂ and AlN) to about 1 over (Nb₂O₅), so whether a level near an edge is in a real film's gap isn't settled.", "check_against_measurements": "In HSE06, eleven vertical levels in amorphous oxides were 0.9 eV from measured absorption, photoemission and detrapping energies (root mean square), which misses our bar of 0.6, though an absorption also has the attraction that these leave out. The error in a change was 1.2 eV, against 2.1 for predicting none. HSE06's thermodynamic levels in two silicate glasses failed against redox potentials in melts: under 80% of pairs were in order, and changes were worse than predicting none. A melt compensates each charge and these cells don't, and the errors follow the defect's charge, by about 1 eV for each unit.", "definitions": "A level is the Fermi level at which two relaxed charges are equal in energy, whatever barrier lies between them. A vertical level keeps the atoms of its first charge, and has no attraction between electron and hole. Each method's edges are its own highest filled and lowest empty levels of the same cell with nothing added. They can be tail states, and they and the film's own traps can lie on the miscoordinated atoms that a fast quench leaves. U is the level at which a charge gains an electron less that at which it loses one. It is given only at sites where every carrier is on or beside the defect, and the spin on the Re changes in both steps with no bond between anions made or broken, so its mean needn't be the difference of the mean levels. A carrier counts as spread if under about half of it lies in a sphere of 15 atoms' volume. So small a cell can't hold a shallow, hydrogen-like state. A state with no unpaired electron is spin-restricted. Each method has its own state of each charge, which is the lowest that it found, except that one with a spread carrier has to be 0.7 eV lower to count, and one with a carrier trapped elsewhere 0.5 eV. Charges that weren't tried can be lower, as the film itself can trap further carriers. A bond is any contact within 0.45 Å of the covalent radii's sum that no third atom bridges at over 80°. Formation energies have the Fermi level at the method's own valence edge, and exchange atoms with hcp Re and tetragonal In. They leave out what the glass itself gained, where undoing the defect shows a gain. If the Re held all the change, its formal valence would be the charge plus 3.", "charges_tried": ["+3", "+2", "+1", "0", "−1"], "charges_left_out_as_too_large_for_the_cell": ["+4"], "sites": 6, "levels": [{"charges": "+3/+2", "above_valence_edge_in_hse06_ev": {"mean": 1.76, "standard_deviation": 0.23, "sites": 6}, "below_conduction_edge_in_hse06_ev": {"mean": 0.93, "standard_deviation": 0.22, "sites": 6}, "above_valence_edge_by_site_in_hse06_ev": [1.48, 1.57, 2.03, 1.83, 1.66, 2.01], "above_valence_edge_in_r2scan_ev": {"mean": 1.05, "standard_deviation": 0.26, "sites": 6}}, {"charges": "+2/+1", "above_valence_edge_in_hse06_ev": {"mean": 2.59, "standard_deviation": 0.48, "sites": 6}, "below_conduction_edge_in_hse06_ev": {"mean": 0.1, "standard_deviation": 0.48, "sites": 6}, "above_valence_edge_by_site_in_hse06_ev": [2.19, 2.5, 2.46, 2.32, 2.56, 3.52], "above_valence_edge_in_r2scan_ev": {"mean": 1.77, "standard_deviation": 0.4, "sites": 6}, "notes_on_hse06": ["At 2 of the 6 sites it lies above the conduction edge, so charge +1 is at best metastable."]}, {"charges": "+1/0", "above_valence_edge_in_hse06_ev": {"mean": 3.14, "standard_deviation": 0.34, "sites": 3}, "below_conduction_edge_in_hse06_ev": {"mean": -0.39, "standard_deviation": 0.35, "sites": 3}, "above_valence_edge_by_site_in_hse06_ev": [3.35, null, 3.31, null, null, 2.75], "above_valence_edge_in_r2scan_ev": {"mean": 2.19, "standard_deviation": 0.26, "sites": 2}, "notes_on_hse06": ["At 3 of the 6 sites there is no value, as a carrier is spread over the cell at charge 0.", "At 2 of the 6 sites it lies above the conduction edge, so charge 0 is at best metastable.", "At 1 of the 6 sites neither charge is the lowest anywhere in the gap."]}, {"charges": "0/−1", "above_valence_edge_in_hse06_ev": {"mean": 2.91, "sites": 1}, "below_conduction_edge_in_hse06_ev": {"mean": -0.21, "sites": 1}, "above_valence_edge_by_site_in_hse06_ev": [null, null, 2.91, null, null, null], "above_valence_edge_in_r2scan_ev": {"mean": 2.02, "sites": 1}, "notes_on_hse06": ["At 3 of the 6 sites there is no value, as a carrier is spread over the cell at charge 0 and −1.", "At 2 of the 6 sites there is no value, as a carrier is spread over the cell at charge −1.", "At 1 of the 6 sites it lies above the conduction edge, so charge −1 is at best metastable."]}, {"charges": "+2/0", "above_valence_edge_in_hse06_ev": {"mean": 2.93, "standard_deviation": 0.19, "sites": 3}, "below_conduction_edge_in_hse06_ev": {"mean": -0.18, "standard_deviation": 0.18, "sites": 3}, "above_valence_edge_by_site_in_hse06_ev": [2.77, null, 2.88, null, null, 3.14], "above_valence_edge_in_r2scan_ev": {"mean": 2.16, "standard_deviation": 0.16, "sites": 2}, "notes_on_hse06": ["At 3 of the 6 sites there is no value, as a carrier is spread over the cell at charge 0.", "At 2 of the 6 sites it lies above the conduction edge, so charge 0 is at best metastable."]}, {"charges": "+1/−1", "above_valence_edge_in_hse06_ev": {"mean": 3.11, "sites": 1}, "below_conduction_edge_in_hse06_ev": {"mean": -0.41, "sites": 1}, "above_valence_edge_by_site_in_hse06_ev": [null, null, 3.11, null, null, null], "above_valence_edge_in_r2scan_ev": {"mean": 2.2, "sites": 1}, "notes_on_hse06": ["At 5 of the 6 sites there is no value, as a carrier is spread over the cell at charge −1.", "At 1 of the 6 sites it lies above the conduction edge, so charge −1 is at best metastable."]}], "vertical_levels": [{"from_charge": "+3", "to_charge": "+2", "above_valence_edge_in_hse06_ev": {"mean": 2.75, "standard_deviation": 0.17, "sites": 4}, "below_conduction_edge_in_hse06_ev": {"mean": -0.02, "standard_deviation": 0.16, "sites": 4}, "above_valence_edge_by_site_in_hse06_ev": [2.55, 2.67, null, 2.87, null, 2.92], "notes_on_hse06": ["At 3 of the 6 sites it lies within the conduction band.", "At 2 of the 6 sites there is no value, as a carrier lay away from the defect, the orbital nearest the gap wasn't the defect's, the changed state wasn't found on it, or a calculation failed. The mean leaves such sites out."]}, {"from_charge": "+2", "to_charge": "+3", "above_valence_edge_in_hse06_ev": {"mean": 0.58, "standard_deviation": 0.31, "sites": 6}, "below_conduction_edge_in_hse06_ev": {"mean": 2.11, "standard_deviation": 0.32, "sites": 6}, "above_valence_edge_by_site_in_hse06_ev": [0.18, 0.42, 0.56, 0.56, 0.64, 1.12]}, {"from_charge": "+1", "to_charge": "+2", "above_valence_edge_in_hse06_ev": {"mean": 1.05, "standard_deviation": 0.26, "sites": 6}, "below_conduction_edge_in_hse06_ev": {"mean": 1.64, "standard_deviation": 0.31, "sites": 6}, "above_valence_edge_by_site_in_hse06_ev": [0.86, 0.95, 1.19, 1.35, 1.28, 0.7]}, {"from_charge": "0", "to_charge": "+1", "above_valence_edge_in_hse06_ev": {"mean": 1.33, "standard_deviation": 1.12, "sites": 3}, "below_conduction_edge_in_hse06_ev": {"mean": 1.42, "standard_deviation": 1.1, "sites": 3}, "above_valence_edge_by_site_in_hse06_ev": [2.62, null, 0.69, null, null, 0.67], "notes_on_hse06": ["At 3 of the 6 sites there is no value, as a carrier lay away from the defect, the orbital nearest the gap wasn't the defect's, the changed state wasn't found on it, or a calculation failed. The mean leaves such sites out."]}, {"from_charge": "−1", "to_charge": "0", "above_valence_edge_in_hse06_ev": {"mean": 1.95, "sites": 1}, "below_conduction_edge_in_hse06_ev": {"mean": 0.75, "sites": 1}, "above_valence_edge_by_site_in_hse06_ev": [null, null, 1.95, null, null, null], "notes_on_hse06": ["At 5 of the 6 sites there is no value, as a carrier lay away from the defect, the orbital nearest the gap wasn't the defect's, the changed state wasn't found on it, or a calculation failed. The mean leaves such sites out."]}], "u_by_charge_in_hse06_ev": {"+2": {"mean": 0.83, "standard_deviation": 0.39, "sites": 6}, "+1": {"mean": 0.41, "standard_deviation": 1.04, "sites": 3}, "0": {"mean": -0.4, "sites": 1}}, "states_in_hse06": [{"charge": "+3", "sites_by_where_its_carriers_lie": {"on or beside the defect": 6}, "sites_where_it_is_the_lowest_of_the_charges_tried_somewhere_in_the_gap": 6, "sites_by_unpaired_electrons": {"1": 6}, "sites_by_element_with_most_spin": {"Re": 6}, "spin_on_the_added_Re_where_the_state_has_unpaired_electrons": {"mean": 0.71, "standard_deviation": 0.02, "sites": 6}, "bonds_of_the_added_Re": {"O": {"mean_number": 5.8, "mean_length_angstrom": 1.93}}, "formation_energy_in_r2scan_ev": {"mean": -2.4, "standard_deviation": 0.62, "sites": 6}}, {"charge": "+2", "sites_by_where_its_carriers_lie": {"on or beside the defect": 6}, "sites_where_it_is_the_lowest_of_the_charges_tried_somewhere_in_the_gap": 6, "sites_by_unpaired_electrons": {"2": 5, "0": 1}, "sites_by_element_with_most_spin": {"Re": 5}, "spin_on_the_added_Re_where_the_state_has_unpaired_electrons": {"mean": 1.44, "standard_deviation": 0.01, "sites": 5}, "bonds_of_the_added_Re": {"O": {"mean_number": 5.8, "mean_length_angstrom": 1.98}}, "formation_energy_in_r2scan_ev": {"mean": -1.35, "standard_deviation": 0.49, "sites": 6}}, {"charge": "+1", "sites_by_where_its_carriers_lie": {"on or beside the defect": 6}, "sites_where_it_is_the_lowest_of_the_charges_tried_somewhere_in_the_gap": 4, "sites_by_unpaired_electrons": {"3": 6}, "sites_by_element_with_most_spin": {"Re": 6}, "spin_on_the_added_Re_where_the_state_has_unpaired_electrons": {"mean": 2.24, "standard_deviation": 0.02, "sites": 6}, "bonds_of_the_added_Re": {"O": {"mean_number": 5.7, "mean_length_angstrom": 2.03}}, "formation_energy_in_r2scan_ev": {"mean": 0.42, "standard_deviation": 0.49, "sites": 6}}, {"charge": "0", "sites_by_where_its_carriers_lie": {"on or beside the defect": 3, "some spread over the cell": 3}, "sites_where_it_is_the_lowest_of_the_charges_tried_somewhere_in_the_gap": 0, "sites_by_unpaired_electrons": {"4": 2, "2": 1}, "sites_by_element_with_most_spin": {"Re": 3}, "spin_on_the_added_Re_where_the_state_has_unpaired_electrons": {"mean": 2.66, "standard_deviation": 0.89, "sites": 3}, "bonds_of_the_added_Re": {"O": {"mean_number": 4.3, "mean_length_angstrom": 2.04}, "Zn": {"mean_number": 0.3, "mean_length_angstrom": 3.16}}, "formation_energy_in_r2scan_ev": {"mean": 3.12, "standard_deviation": 0.22, "sites": 2}}, {"charge": "−1", "sites_by_where_its_carriers_lie": {"some spread over the cell": 5, "on or beside the defect": 1}, "sites_where_it_is_the_lowest_of_the_charges_tried_somewhere_in_the_gap": 0, "sites_by_unpaired_electrons": {"3": 1}, "sites_by_element_with_most_spin": {"Re": 1}, "spin_on_the_added_Re_where_the_state_has_unpaired_electrons": {"mean": 2.49, "sites": 1}, "bonds_of_the_added_Re": {"O": {"mean_number": 4.0, "mean_length_angstrom": 2.05}, "Zn": {"mean_number": 1.0, "mean_length_angstrom": 2.77}}, "formation_energy_in_r2scan_ev": {"mean": 5.29, "sites": 1}}], "film": {"cells": 6, "atoms_in_a_cell": {"Ga": 15, "In": 15, "O": 60, "Zn": 15}, "atoms_of_all_its_cells_by_number_of_bonds_in_r2scan": {"Ga": {"4": 48, "5": 37, "6": 5}, "In": {"5": 43, "6": 47}, "O": {"2": 1, "3": 147, "4": 210, "5": 2}, "Zn": {"3": 1, "4": 60, "5": 28, "6": 1}}, "density_in_r2scan_rvv10_g_per_cm3": 6.09, "static_dielectric_constant_in_r2scan": 12.78, "electronic_dielectric_constant_in_r2scan": 4.14, "gap_in_hse06_ev": 2.69, "gap_in_r2scan_ev": 1.5, "cells_found_to_trap_one_hole_stably_with_nothing_added_in_hse06": "6 of 6", "level_of_that_hole_above_valence_edge_in_hse06_ev": {"mean": 0.62, "standard_deviation": 0.11, "sites": 6}, "cells_found_to_trap_one_electron_stably_with_nothing_added_in_hse06": "0 of 6"}, "run_times": ["a batch of r²SCAN relaxations in our DFT code, 124 runs (105 atoms): 16 to 1,152 s each on 16 vCPUs (AMD EPYC, Intel Xeon).", "a batch of r²SCAN single points in our DFT code, 6 runs (105 atoms): 10 to 14 s each on 16 vCPUs (AMD EPYC).", "a batch of HSE06 relaxations in our DFT code, 42 runs (105 atoms): 79 to 2,459 s each on 16 vCPUs (AMD EPYC).", "a batch of HSE06 single points in our DFT code, 12 runs (105 atoms): 35 to 1,304 s each on 16 vCPUs (AMD EPYC)."]}